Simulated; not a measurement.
{"formula": "YV2Al20", "space_group": "Fd-3m", "property": "vacancy", "of": {"defect": "Al vacancy", "site": ["Al", "16c", 0, 0, 0], "charge": 0}, "method": {"name": "r²SCAN supercell, relaxed in a fixed cell", "program": "dft", "known_error": "In 25 pure metals the vacancy's energy was 0.3 eV from the measured one on average and up to 1.1 eV off; no alloy or metallic compound was checked, and of magnetic compounds only two oxides, whose O vacancies were 0.3 and 0.9 eV too high."}, "notes": ["It is in a supercell of 92 atoms that repeats every 10.2 Å.", "In the compound the chemical potential of Al is at most its element's, and wherever it is lower, the vacancy costs less by as much.", "An element's sites are numbered in the order in which the structure lists them."], "values": {"formation_energy_with_its_atom_put_in_its_element_eV": 0.51, "the_same_with_no_atom_moved_eV": 0.53, "element_as": "fcc Al (space group Fm-3m)", "change_of_net_moment_muB": 0.0}, "structure": {"origin_choice": 2, "cell": {"a": 14.397}, "sites": [["Y", "8a", 0.125, 0.125, 0.125], ["V", "16d", 0.5, 0.5, 0.5], ["Al", "16c", 0, 0, 0], ["Al", "48f", 0.4868, 0.125, 0.125], ["Al", "96g", 0.0589, 0.0589, 0.3257]], "relaxed_in": "r²SCAN", "starting_structure": "a measured one from the Crystallography Open Database"}, "ground_state": {"method": "r²SCAN", "program": "dft", "energy_above_hull_meV_per_atom": 0, "magnetic_order": "none"}, "notes_on_the_results": {"notes": ["Of the sites that DFT relaxed, the cheapest is Al1.", "Relaxing moves the nearest atoms: 12 Al by 0.01 Å inwards; 2 Y by 0.02 Å outwards.", "A learned potential (PET-OMat) gave DFT its first guesses, and found no other low minimum by pushing the atoms around this vacancy. Also relaxed: Al3, 0.18 eV higher (its largest move is V's 0.12 Å); Al2, 0.43 eV higher (its largest move is Al's 0.11 Å). That comparison is only on the relaxation's coarser k-points."]}, "run_times": {"this_property": ["The learned potential PET-OMat, relaxations of a supercell with a vacancy (91 atoms, 3 defect positions): 56 s on 16 vCPUs (AMD EPYC).", "r²SCAN relaxation in a fixed cell, 4 runs (18 k-points): from 33 s (92 atoms, 3 steps) to 70 s (91 atoms, 4 steps) on 16 vCPUs (Intel Xeon), summing to 3.3 min.", "r²SCAN single point, 11 runs: from 26 s (46 atoms, 192 k-points) to 2.8 min (91 atoms, 18 k-points, spin-polarised) on 16 vCPUs (Intel Xeon), summing to 14 min.", "r²SCAN single point (46 atoms, 36 k-points): 27 s on 4 vCPUs (Intel Xeon).", "Together these used 4.8 vCPU-hours.", "Its runs, timed or not, include those on the perfect crystal, but not any shared ones behind its element's energy."]}}